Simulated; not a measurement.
{"formula": "Fe3Sn", "space_group": "Pmmn", "property": "electric field gradients and quadrupole couplings", "method": {"name": "r²SCAN", "program": "dft", "known_error": "In our tests on 74 crystals, none a known magnet or with a U, 83 quadrupole couplings lay typically 10% from the measured ones, but small ones can be far off, and in four salts with nearly degenerate d orbitals Fe's Mössbauer splittings were mostly 1.6 to 3 times too large."}, "notes": ["The gradients are for atoms at rest. Vzz is the tensor's principal value of largest size. A site's number counts its element's sites in the structure's order.", "Spin–orbit coupling is left out, which can move the gradients at and beside Sn. In our tests it moved some heavy elements' by next to nothing, and Bi's in Bi₂Se₃ by over half.", "The gradients are those of the magnetic state, whose order, uneven filling of the orbitals or slight distortion can give a site a gradient or an asymmetry that the structure's symmetry forbids. Where it makes a site's atoms differ, the largest is given.", "The remaining notes are on the crystal's structure and ground state.", "r²SCAN puts the magnetic metals Cr, Fe and Co too low in energy beside many of their compounds, so one that has been made can seem unstable, most of all where that element is among its competing phases. r²SCAN puts grey tin, the reference for Sn, about 0.1 eV per atom too far below white tin, the metal (against the real difference in Mehl et al., arXiv:2010.07168). So a metal's formation energy can be about 0.1 eV too high for each Sn atom, as our fit to measured intermetallics also finds, with a wide scatter. That changes its energy above the hull only where elemental Sn is a competing phase.", "r²SCAN can give a metal moments that are too large, or that the real one lacks, and can choose the wrong order."], "caution": "Some of these results are doubtful; see the notes after them.", "values": {"sites": {"Fe1": {"Vzz_1e21_V_per_m2": 1.5, "asymmetry": 0.32, "Vzz_axis": "along b (towards a neighbouring Sn)"}, "Fe2": {"Vzz_1e21_V_per_m2": 4.56, "asymmetry": 0.34, "Vzz_axis": "at 67° to its shortest bond (to Fe)"}, "Sn": {"Vzz_1e21_V_per_m2": 2.66, "asymmetry": 0.4}}}, "structure": {"origin_choice": 2, "cell": {"a": 4.385, "b": 5.364, "c": 4.815}, "sites": [["Fe", "2a", 0.25, 0.25, 0.2194], ["Fe", "4e", 0.25, 0.503, 0.646], ["Sn", "2b", 0.25, 0.75, 0.1424]], "relaxed_in": "r²SCAN", "starting_structure": "a guess, made by putting other elements into another crystal's structure, and relaxing or resizing it with learned potentials"}, "ground_state": {"method": "r²SCAN", "program": "dft", "energy_above_hull_meV_per_atom": 115, "magnetic_order": "ferromagnetic"}, "notes_on_the_results": {"notes": ["By Löwdin's projections, Fe1's d orbitals hold 6.82 electrons, and dxy + dx²−y² − (dxz + dyz)/2 − dz² is +0.06, with z along the axis of Vzz; Fe2's d orbitals hold 6.75 electrons, and dxy + dx²−y² − (dxz + dyz)/2 − dz² is +0.09, with z along the axis of Vzz. These counts move charge from anions to cations, so they compare only between sites with like neighbours, and to about 0.03 electron. A positive imbalance makes Vzz more positive, but uneven p orbitals, which aren't counted, often outweigh it.", "At Sn, a coarser mesh of k-points may change the gradient by up to a quarter, or by 0.04 × 10²¹ V/m² where it is small.", "The remaining notes are on the crystal's structure and ground state.", "Another structure of this formula, a measured one (COD 1538363) in space group P6_3/mmc, lies 50 meV per atom below the crystal."]}, "run_times": {"this_property": ["r²SCAN single point with electric field gradients, 2 runs (8 atoms, spin-polarised): 96 s (3,432 k-points) and 96 s (1,620 k-points) on 16 vCPUs.", "r²SCAN single point (8 atoms, 784 k-points, spin-polarised): 22 s on 16 vCPUs (AMD EPYC).", "Together these used 57 vCPU-minutes."]}}